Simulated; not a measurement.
{"formula": "GaV4S8", "space_group": "F-43m", "property": "the elastic constants, and the bulk, shear and Young's moduli", "method": {"name": "small strains, starting from the crystal as relaxed in optB88-vdW", "program": "VASP 6.6.1", "run_in": "optB88-vdW", "as_run": ["VASP strained the relaxed crystal, in optB88-vdW."], "in_general": "The cell is strained slightly along each independent direction, its atoms are relaxed, and the elastic constants are read from the stresses, in the ground state's own method and magnetic order. The moduli are Hill's means for a dense polycrystal at 0 K. They say how a perfect crystal gives at first, and nothing of when it yields or breaks. Our DFT code, VASP or ABINIT gives the forces and stresses, and our own scripts fit the constants to them. Outside our DFT code they also relax the atoms, and they correct VASP's stress for its cutoff.", "caveats": ["The ground state's runs didn't search the filling of the open d or f shell, so a state of lower energy, perhaps with a gap, may have been missed."]}, "notes": ["VASP strained the relaxed crystal, in optB88-vdW."], "caution": "Some of these results are doubtful; see the notes after them.", "structure": {"cell": {"a": 9.719}, "sites": [["Ga", "4a", 0, 0, 0], ["V", "16e", 0.3937, 0.3937, 0.3937], ["S", "16e", 0.1365, 0.1365, 0.1365], ["S", "16e", 0.6291, 0.6291, 0.6291]], "relaxed_in": "optB88-vdW", "starting_structure": "a measured one from the Crystallography Open Database"}, "values": {"bulk_modulus_in_GPa": null, "shear_modulus_in_GPa": null, "Young's_modulus_in_GPa": null}, "notes_on_the_results": {"notes": ["Stiffness: no reliable result. A strained cell lies 1.8 meV per atom higher than it would if its stress were linear in the strain, so the stresses give no reliable elastic constants. That can happen where a strain lets an open shell's orbitals or spins settle into another state, or where the crystal is near an instability.", "A linear fit to the stresses all the same gives, in GPa, C₁₁ = 108, C₁₂ = 28.9, C₄₄ = 44.9 (atoms relaxed under strains of about 2%). Hill's mean of those gives a bulk modulus of 55.2 GPa and a shear modulus of 42.7 GPa. These numbers may be far off, and don't count as results."]}, "run_times": {"this_calculation": ["The learned potential PET-OMat, finite-difference Hessian to precondition DFT's relaxation, 6 runs (13 atoms): 9 to 16 s each on 4 vCPUs (AMD EPYC), summing to 78 s.", "VASP, optB88-vdW relaxation in a fixed cell for the elastic constants, 6 runs (13 atoms, 9×9×9 k-mesh, spin-polarised): from 11 min (3 steps) to 72 min (6 steps) on 16 vCPUs, summing to 4.2 h.", "VASP, optB88-vdW single point for the elastic constants, 2 runs (13 atoms, 9×9×9 k-mesh, spin-polarised): 4.2 to 4.3 min each on 16 vCPUs (Intel Xeon).", "Together these used 69 vCPU-hours."]}}